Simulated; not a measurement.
{"material": "monolayer PtTe₂ on CoSi₂(111)", "family": "contacts to monolayer semiconductors", "design": {"channel": "1T-PtTe2", "contact": "CoSi2", "face": null}, "system": "monolayer PtTe₂ on CoSi₂(111)", "channel": "PtTe₂", "contact": "CoSi₂", "contact_structure": "fluorite", "contact_face": "(111)", "method": "One unstrained sheet on a slab of the contact, relaxed in r²SCAN+rVV10 by our DFT code, with 0.1 eV of Gaussian smearing, from a structure that the learned potential PET-MAD had chosen and relaxed. The free sheet's HSE06 band edges, with spin–orbit shifts from r²SCAN in VASP, are placed by the electrostatic potential at the sheet's innermost atoms. The values are the cells' weighted mean.", "check_against_measurements": {"summary": "Against published spectra of 18 monolayers on clean conductors (such as those of Bruix et al.), hole barriers were 0.20 eV off (root mean square, and 0.64 at worst), and the change from one channel to another 0.13 eV off, while three monolayer transistors' electron barriers (Xing et al. and Liu et al.) were 0.16 to 0.63 eV under the calculated ones. The change from one contact to another is much less sure: in those spectra it was 0.23 eV off, no better than predicting no change (0.20), and in devices, mostly of thicker flakes that were calculated as one sheet, it was 0.34 eV off against 0.42, a gain that rests on one laboratory's series, with only 5 of 14 large calculated changes measured at half their size or more. One more measured contact gave no result, as its relaxation didn't settle. A later comparison, with one spectrum each of MoSSe, WSSe, PtTe₂, phosphorene, arsenene and PbI₂ (such as that of Sakano et al.), was worse: their hole barriers were 0.38 eV off (0.73 for phosphorene), and a change of channel 0.41 eV, against 0.73 for predicting none. Beyond those, only the dichalcogenides of Mo and W, PtSe₂, InSe and GaSe were compared. The other properties, the metallic compounds and most of the other contacts weren't.", "properties": {"electron barrier": {"bar": "missed, with an error of 0.23 eV in a change of contact in spectra, against 0.20 for predicting no change, though it met the bar in devices and, over all the spectra, for a change of channel", "least_change_taken_as_resolved": "0.45 eV"}, "hole barrier": {"bar": "missed, with an error of 0.23 eV in a change of contact in spectra, against 0.20 for predicting no change, though it met the bar in devices and, over all the spectra, for a change of channel", "least_change_taken_as_resolved": "0.45 eV"}}, "failed": {"a barrier's change between two contacts, against spectra": "an error in a change of 0.23 eV, against a bar of 0.40 and 0.20 for predicting no change, though it beat that against devices"}}, "limits": "This is an ideal, clean and static contact to an undoped sheet, unlike a metal that is evaporated straight onto one. The free sheet's edges are moved rigidly, which leaves out the contact's screening of the gap and the mixing of their states. Barriers read from transistors can be far lower. Only pure Fe, Co and Ni have spin, and no charge density wave is looked for, though a contact's free top layer can relax into one. The sheet can shift one thin slab's work function by up to about 0.3 eV.", "caution": "Some of these results are doubtful; see the notes after them.", "definitions": "The electron barrier is the sheet's conduction edge less the Fermi level, and the hole barrier the Fermi level less its valence edge. The spacing is between the two facing planes of atoms. The work of separation parts the two without letting either relax.", "free_sheet": {"structure": "1T", "lattice_A": [3.959, 3.959], "ionisation_energy_eV": 4.578, "electron_affinity_eV": 3.926}, "values": {"electron_barrier_eV": 0.867, "hole_barrier_eV": -0.215, "work_function_of_slab_underside_eV": 5.284, "vacuum_level_change_on_adding_sheet_eV": -0.663, "rigid_work_of_separation_J_per_m2": 0.887, "spacing_between_outer_planes_A": 2.393}, "cells": [{"contact_thickness": "9 planes", "contact_strains": [0.0135, 0.0135], "area_A2": 162.85, "weight": 0.5, "values": {"electron_barrier_eV": 0.859, "hole_barrier_eV": -0.208, "work_function_of_slab_underside_eV": 5.345, "vacuum_level_change_on_adding_sheet_eV": -0.723, "rigid_work_of_separation_J_per_m2": 0.972, "spacing_between_outer_planes_A": 2.388}, "largest_force_eV_per_A": 0.039, "structure_from_learned_potential": {"cell_A": [[0.0, 13.713, 0.0], [-11.876, -6.856, 0.0], [0.0, 0.0, 26.686]], "symbols": ["Te", "Pt", "Te", "Te", "Pt", "Te", "Te", "Pt", "Te", "Te", "Pt", "Te", "Te", "Pt", "Te", "Te", "Pt", "Te", "Te", "Pt", "Te", "Te", "Pt", "Te", "Te", "Pt", "Te", "Te", "Pt", "Te", "Te", "Pt", "Te", "Te", "Pt", "Te", "Si", "Si", "Si", "Si", "Si", "Si", "Si", "Si", "Si", "Si", "Si", "Si", "Si", "Co", "Co", "Co", "Co", "Co", "Co", "Co", "Co", "Co", "Co", "Co", "Co", "Co", "Si", "Si", "Si", "Si", "Si", "Si", "Si", "Si", "Si", "Si", "Si", "Si", "Si", "Si", "Si", "Si", "Si", "Si", "Si", "Si", "Si", "Si", "Si", "Si", "Si", "Si", "Co", "Co", "Co", "Co", "Co", "Co", "Co", "Co", "Co", "Co", "Co", "Co", "Co", "Si", "Si", "Si", "Si", "Si", "Si", "Si", "Si", "Si", "Si", "Si", "Si", "Si", "Si", "Si", "Si", "Si", "Si", "Si", "Si", "Si", "Si", "Si", "Si", "Si", "Si", "Co", "Co", "Co", "Co", "Co", "Co", "Co", "Co", "Co", "Co", "Co", "Co", "Co", "Si", "Si", "Si", "Si", "Si", "Si", "Si", "Si", "Si", "Si", "Si", "Si", "Si"], "positions_A": [[-13.033, 3.389, 19.604], [-13.075, 5.7, 18.217], [-11.056, 4.675, 16.532], [-9.132, 3.388, 19.404], [-9.116, 5.715, 18.061], [-7.101, 4.573, 16.498], [-11.061, 6.769, 19.63], [-11.151, 9.145, 18.333], [-9.173, 8.147, 16.819], [-13.208, 10.244, 19.686], [-13.169, 12.538, 18.272], [-11.262, 11.37, 16.821], [-7.224, 6.804, 19.601], [-7.199, 9.174, 18.267], [-5.241, 8.043, 16.862], [-9.173, 10.381, 19.68], [-9.206, 12.599, 18.124], [-7.215, 11.444, 16.759], [-11.113, 13.748, 19.581], [-11.142, 16.012, 18.03], [-9.267, 14.865, 16.488], [-3.3, 6.8, 19.668], [-3.236, 9.121, 18.253], [-1.33, 7.918, 16.824], [-5.208, 10.326, 19.68], [-5.212, 12.552, 18.143], [-3.155, 11.381, 16.856], [-7.19, 13.799, 19.477], [-7.207, 15.974, 17.897], [-5.21, 14.7, 16.508], [-3.234, 13.715, 19.611], [-3.258, 15.939, 18.15], [-1.154, 14.82, 16.832], [-5.313, 17.074, 19.471], [-5.22, 19.396, 18.126], [-3.255, 18.2, 16.73], [-0.048, 0.052, 14.321], [-0.878, 3.691, 14.297], [-3.593, 1.053, 14.263], [-6.402, -1.622, 14.276], [-9.151, -4.253, 14.304], [-1.828, 7.39, 14.27], [-4.517, 4.756, 14.283], [-7.302, 2.11, 14.263], [-10.071, -0.579, 14.256], [-2.747, 11.085, 14.263], [-5.472, 8.431, 14.264], [-8.242, 5.847, 14.265], [-11.0, 3.149, 14.255], [-3.025, 3.143, 13.683], [-3.943, 6.834, 13.652], [-6.689, 4.204, 13.87], [-9.429, 1.587, 13.864], [-0.304, 5.816, 13.662], [-4.89, 10.545, 13.646], [-7.6, 7.888, 13.658], [-10.363, 5.285, 13.828], [-1.206, 9.513, 13.651], [-5.804, 0.527, 13.863], [-8.555, -2.122, 13.684], [-11.262, -4.75, 13.65], [-2.139, -0.526, 13.641], [-1.498, 1.584, 12.933], [-2.421, 5.25, 12.952], [-5.165, 2.631, 12.966], [-7.918, -0.008, 12.966], [-10.676, -2.651, 12.938], [-3.347, 8.964, 12.977], [-6.083, 6.306, 12.966], [-8.838, 3.707, 12.975], [-11.561, 1.051, 12.958], [-4.276, -1.043, 12.971], [-7.025, -3.7, 12.962], [-9.76, 7.383, 12.954], [-0.592, 11.629, 12.955], [-10.353, 5.274, 11.403], [-11.267, -4.747, 11.403], [-2.132, -0.527, 11.403], [-4.872, 10.548, 11.403], [-7.613, 7.911, 11.403], [-0.304, 5.802, 11.403], [-3.045, 3.164, 11.403], [-5.786, 0.527, 11.403], [-8.526, -2.11, 11.403], [-1.218, 9.494, 11.403], [-3.959, 6.856, 11.403], [-6.699, 4.219, 11.403], [-9.44, 1.582, 11.403], [-1.522, 1.582, 10.678], [-2.436, 5.274, 10.678], [-5.177, 2.637, 10.678], [-7.917, 0.0, 10.678], [-10.658, -2.637, 10.678], [-3.35, 8.966, 10.678], [-6.09, 6.329, 10.678], [-8.831, 3.692, 10.678], [-11.571, 1.055, 10.678], [-4.263, -1.055, 10.678], [-7.004, -3.692, 10.678], [-9.744, 7.384, 10.678], [-0.609, 11.603, 10.678], [0.0, 0.0, 9.898], [-0.914, 3.692, 9.898], [-3.654, 1.055, 9.898], [-6.395, -1.582, 9.898], [-9.135, -4.219, 9.898], [-1.827, 7.384, 9.898], [-4.568, 4.747, 9.898], [-7.308, 2.11, 9.898], [-10.049, -0.527, 9.898], [-2.741, 11.076, 9.898], [-5.481, 8.439, 9.898], [-8.222, 5.802, 9.898], [-10.962, 3.164, 9.898], [-8.831, 3.692, 8.356], [-9.744, 7.384, 8.356], [-0.609, 11.603, 8.356], [-3.35, 8.966, 8.356], [-6.09, 6.329, 8.356], [-10.658, -2.637, 8.356], [-1.522, 1.582, 8.356], [-4.263, -1.055, 8.356], [-7.004, -3.692, 8.356], [-11.571, 1.055, 8.356], [-2.436, 5.274, 8.356], [-5.177, 2.637, 8.356], [-7.917, 0.0, 8.356], [0.0, 0.0, 7.604], [-0.914, 3.692, 7.604], [-3.654, 1.055, 7.604], [-6.395, -1.582, 7.604], [-9.135, -4.219, 7.604], [-1.827, 7.384, 7.604], [-4.568, 4.747, 7.604], [-7.308, 2.11, 7.604], [-10.049, -0.527, 7.604], [-2.741, 11.076, 7.604], [-5.481, 8.439, 7.604], [-8.222, 5.802, 7.604], [-10.962, 3.164, 7.604], [-10.353, 5.274, 7.0], [-11.267, -4.747, 7.0], [-2.132, -0.527, 7.0], [-4.872, 10.548, 7.0], [-7.613, 7.911, 7.0], [-0.304, 5.802, 7.0], [-3.045, 3.164, 7.0], [-5.786, 0.527, 7.0], [-8.526, -2.11, 7.0], [-1.218, 9.494, 7.0], [-3.959, 6.856, 7.0], [-6.699, 4.219, 7.0], [-9.44, 1.582, 7.0]]}, "structure_after_dft": {"cell_A": [[0.0, 13.713, 0.0], [-11.876, -6.856, 0.0], [0.0, 0.0, 26.686]], "symbols": ["Te", "Pt", "Te", "Te", "Pt", "Te", "Te", "Pt", "Te", "Te", "Pt", "Te", "Te", "Pt", "Te", "Te", "Pt", "Te", "Te", "Pt", "Te", "Te", "Pt", "Te", "Te", "Pt", "Te", "Te", "Pt", "Te", "Te", "Pt", "Te", "Te", "Pt", "Te", "Si", "Si", "Si", "Si", "Si", "Si", "Si", "Si", "Si", "Si", "Si", "Si", "Si", "Co", "Co", "Co", "Co", "Co", "Co", "Co", "Co", "Co", "Co", "Co", "Co", "Co", "Si", "Si", "Si", "Si", "Si", "Si", "Si", "Si", "Si", "Si", "Si", "Si", "Si", "Si", "Si", "Si", "Si", "Si", "Si", "Si", "Si", "Si", "Si", "Si", "Si", "Si", "Co", "Co", "Co", "Co", "Co", "Co", "Co", "Co", "Co", "Co", "Co", "Co", "Co", "Si", "Si", "Si", "Si", "Si", "Si", "Si", "Si", "Si", "Si", "Si", "Si", "Si", "Si", "Si", "Si", "Si", "Si", "Si", "Si", "Si", "Si", "Si", "Si", "Si", "Si", "Co", "Co", "Co", "Co", "Co", "Co", "Co", "Co", "Co", "Co", "Co", "Co", "Co", "Si", "Si", "Si", "Si", "Si", "Si", "Si", "Si", "Si", "Si", "Si", "Si", "Si"], "positions_A": [[-13.086, 3.408, 19.5], [-13.084, 5.694, 18.062], [-11.067, 4.59, 16.565], [-9.142, 3.346, 19.445], [-9.118, 5.66, 18.041], [-7.117, 4.54, 16.539], [-11.073, 6.76, 19.508], [-11.145, 9.124, 18.195], [-9.195, 8.065, 16.669], [-13.174, 10.249, 19.544], [-13.126, 12.539, 18.12], [-11.213, 11.378, 16.682], [-7.225, 6.844, 19.481], [-7.204, 9.136, 18.073], [-5.211, 7.991, 16.737], [-9.168, 10.336, 19.523], [-9.178, 12.583, 18.065], [-7.235, 11.441, 16.662], [-11.118, 13.67, 19.512], [-11.137, 15.989, 18.05], [-9.227, 14.87, 16.555], [-3.248, 6.797, 19.52], [-3.228, 9.117, 18.092], [-1.279, 7.952, 16.724], [-5.226, 10.283, 19.515], [-5.213, 12.54, 18.049], [-3.19, 11.388, 16.736], [-7.146, 13.756, 19.452], [-7.195, 15.974, 17.96], [-5.215, 14.745, 16.533], [-3.186, 13.689, 19.489], [-3.258, 15.943, 18.103], [-1.17, 14.837, 16.697], [-5.293, 17.118, 19.458], [-5.204, 19.385, 18.049], [-3.242, 18.171, 16.648], [-0.009, 0.049, 14.306], [-0.893, 3.686, 14.317], [-3.579, 1.064, 14.268], [-6.396, -1.598, 14.241], [-9.159, -4.22, 14.294], [-1.831, 7.37, 14.218], [-4.525, 4.744, 14.276], [-7.3, 2.108, 14.229], [-10.09, -0.598, 14.285], [-2.736, 11.08, 14.199], [-5.486, 8.445, 14.2], [-8.254, 5.866, 14.26], [-10.989, 3.167, 14.26], [-3.031, 3.144, 13.69], [-3.959, 6.835, 13.685], [-6.7, 4.206, 13.949], [-9.426, 1.584, 13.955], [-0.313, 5.808, 13.667], [-4.884, 10.56, 13.673], [-7.611, 7.904, 13.676], [-10.349, 5.295, 13.768], [-1.198, 9.502, 13.692], [-5.805, 0.544, 13.869], [-8.549, -2.106, 13.705], [-11.263, -4.734, 13.667], [-2.125, -0.523, 13.667], [-1.49, 1.593, 12.946], [-2.428, 5.24, 12.967], [-5.159, 2.641, 12.973], [-7.933, -0.006, 12.975], [-10.676, -2.649, 12.944], [-3.345, 8.959, 12.991], [-6.104, 6.303, 12.978], [-8.839, 3.706, 12.983], [-11.545, 1.04, 12.974], [-4.264, -1.019, 12.981], [-7.038, -3.682, 12.98], [-9.766, 7.407, 12.95], [-0.583, 11.627, 12.971], [-10.353, 5.274, 11.418], [-11.267, -4.747, 11.418], [-2.132, -0.527, 11.418], [-4.872, 10.548, 11.418], [-7.613, 7.911, 11.418], [-0.304, 5.802, 11.418], [-3.045, 3.164, 11.418], [-5.786, 0.527, 11.418], [-8.526, -2.11, 11.418], [-1.218, 9.494, 11.418], [-3.959, 6.856, 11.418], [-6.699, 4.219, 11.418], [-9.44, 1.582, 11.418], [-1.522, 1.582, 10.704], [-2.436, 5.274, 10.704], [-5.177, 2.637, 10.704], [-7.917, 0.0, 10.704], [-10.658, -2.637, 10.704], [-3.35, 8.966, 10.704], [-6.09, 6.329, 10.704], [-8.831, 3.692, 10.704], [-11.571, 1.055, 10.704], [-4.263, -1.055, 10.704], [-7.004, -3.692, 10.704], [-9.744, 7.384, 10.704], [-0.609, 11.603, 10.704], [0.0, 0.0, 9.922], [-0.914, 3.692, 9.922], [-3.654, 1.055, 9.922], [-6.395, -1.582, 9.922], [-9.135, -4.219, 9.922], [-1.827, 7.384, 9.922], [-4.568, 4.747, 9.922], [-7.308, 2.11, 9.922], [-10.049, -0.527, 9.922], [-2.741, 11.076, 9.922], [-5.481, 8.439, 9.922], [-8.222, 5.802, 9.922], [-10.962, 3.164, 9.922], [-8.831, 3.692, 8.403], [-9.744, 7.384, 8.403], [-0.609, 11.603, 8.403], [-3.35, 8.966, 8.403], [-6.09, 6.329, 8.403], [-10.658, -2.637, 8.403], [-1.522, 1.582, 8.403], [-4.263, -1.055, 8.403], [-7.004, -3.692, 8.403], [-11.571, 1.055, 8.403], [-2.436, 5.274, 8.403], [-5.177, 2.637, 8.403], [-7.917, 0.0, 8.403], [0.0, 0.0, 7.648], [-0.914, 3.692, 7.648], [-3.654, 1.055, 7.648], [-6.395, -1.582, 7.648], [-9.135, -4.219, 7.648], [-1.827, 7.384, 7.648], [-4.568, 4.747, 7.648], [-7.308, 2.11, 7.648], [-10.049, -0.527, 7.648], [-2.741, 11.076, 7.648], [-5.481, 8.439, 7.648], [-8.222, 5.802, 7.648], [-10.962, 3.164, 7.648], [-10.353, 5.274, 7.021], [-11.267, -4.747, 7.021], [-2.132, -0.527, 7.021], [-4.872, 10.548, 7.021], [-7.613, 7.911, 7.021], [-0.304, 5.802, 7.021], [-3.045, 3.164, 7.021], [-5.786, 0.527, 7.021], [-8.526, -2.11, 7.021], [-1.218, 9.494, 7.021], [-3.959, 6.856, 7.021], [-6.699, 4.219, 7.021], [-9.44, 1.582, 7.021]]}}, {"contact_thickness": "12 planes", "contact_strains": [0.0135, 0.0135], "area_A2": 162.85, "weight": 0.5, "values": {"electron_barrier_eV": 0.874, "hole_barrier_eV": -0.223, "work_function_of_slab_underside_eV": 5.223, "vacuum_level_change_on_adding_sheet_eV": -0.603, "rigid_work_of_separation_J_per_m2": 0.803, "spacing_between_outer_planes_A": 2.398}, "largest_force_eV_per_A": 0.022, "structure_from_learned_potential": {"cell_A": [[0.0, 13.713, 0.0], [-11.876, -6.856, 0.0], [0.0, 0.0, 29.724]], "symbols": ["Te", "Pt", "Te", "Te", "Pt", "Te", "Te", "Pt", "Te", "Te", "Pt", "Te", "Te", "Pt", "Te", "Te", "Pt", "Te", "Te", "Pt", "Te", "Te", "Pt", "Te", "Te", "Pt", "Te", "Te", "Pt", "Te", "Te", "Pt", "Te", "Te", "Pt", "Te", "Si", "Si", "Si", "Si", "Si", "Si", "Si", "Si", "Si", "Si", "Si", "Si", "Si", "Co", "Co", "Co", "Co", "Co", "Co", "Co", "Co", "Co", "Co", "Co", "Co", "Co", "Si", "Si", "Si", "Si", "Si", "Si", "Si", "Si", "Si", "Si", "Si", "Si", "Si", "Si", "Si", "Si", "Si", "Si", "Si", "Si", "Si", "Si", "Si", "Si", "Si", "Si", "Co", "Co", "Co", "Co", "Co", "Co", "Co", "Co", "Co", "Co", "Co", "Co", "Co", "Si", "Si", "Si", "Si", "Si", "Si", "Si", "Si", "Si", "Si", "Si", "Si", "Si", "Si", "Si", "Si", "Si", "Si", "Si", "Si", "Si", "Si", "Si", "Si", "Si", "Si", "Co", "Co", "Co", "Co", "Co", "Co", "Co", "Co", "Co", "Co", "Co", "Co", "Co", "Si", "Si", "Si", "Si", "Si", "Si", "Si", "Si", "Si", "Si", "Si", "Si", "Si", "Si", "Si", "Si", "Si", "Si", "Si", "Si", "Si", "Si", "Si", "Si", "Si", "Si", "Co", "Co", "Co", "Co", "Co", "Co", "Co", "Co", "Co", "Co", "Co", "Co", "Co", "Si", "Si", "Si", "Si", "Si", "Si", "Si", "Si", "Si", "Si", "Si", "Si", "Si"], "positions_A": [[-14.516, 2.193, 22.51], [-14.535, 4.37, 20.931], [-12.538, 3.098, 19.541], [-10.564, 2.112, 22.643], [-10.59, 4.338, 21.186], [-8.487, 3.218, 19.867], [-12.646, 5.473, 22.509], [-12.553, 7.796, 21.165], [-10.589, 6.604, 19.774], [-14.557, 8.914, 22.638], [-14.528, 11.283, 21.303], [-12.572, 10.154, 19.895], [-8.664, 5.495, 22.724], [-8.622, 7.789, 21.306], [-6.715, 6.617, 19.857], [-10.628, 8.912, 22.703], [-10.562, 11.229, 21.283], [-8.656, 10.023, 19.856], [-12.532, 12.436, 22.712], [-12.54, 14.661, 21.174], [-10.482, 13.488, 19.884], [-4.625, 5.631, 22.717], [-4.656, 7.847, 21.158], [-2.666, 6.692, 19.789], [-6.564, 8.995, 22.613], [-6.593, 11.258, 21.06], [-4.714, 10.112, 19.521], [-8.483, 12.352, 22.632], [-8.53, 14.664, 21.249], [-6.508, 13.635, 19.564], [-4.586, 12.348, 22.438], [-4.573, 14.678, 21.1], [-2.554, 13.541, 19.534], [-6.52, 15.731, 22.666], [-6.607, 18.108, 21.371], [-4.629, 17.109, 19.86], [0.05, 0.008, 17.316], [-0.909, 3.683, 17.293], [-3.678, 1.101, 17.298], [-6.434, -1.599, 17.286], [-9.138, -4.214, 17.298], [-1.834, 7.345, 17.308], [-4.586, 4.712, 17.336], [-7.359, 2.16, 17.352], [-10.058, -0.518, 17.292], [-2.736, 11.077, 17.299], [-5.504, 8.388, 17.287], [-8.189, 5.8, 17.328], [-10.903, 3.165, 17.294], [-3.037, 3.141, 16.686], [-3.988, 6.845, 16.718], [-6.698, 4.216, 16.682], [-9.451, 1.583, 16.671], [-0.324, 5.797, 16.676], [-4.862, 10.553, 16.901], [-7.613, 7.926, 16.694], [-10.335, 5.253, 16.711], [-1.237, 9.495, 16.904], [-5.799, 0.536, 16.861], [-8.516, -2.091, 16.681], [-11.254, -4.769, 16.683], [-2.124, -0.542, 16.91], [-1.518, 1.557, 16.003], [-2.461, 5.267, 15.997], [-5.197, 2.634, 15.989], [-7.902, 0.026, 15.989], [-10.658, -2.639, 16.013], [-3.35, 8.959, 16.002], [-6.109, 6.314, 15.974], [-8.808, 3.694, 15.968], [-11.588, 1.068, 16.006], [-4.271, -1.039, 16.01], [-6.993, -3.696, 15.993], [-9.731, 7.36, 15.988], [-0.602, 11.598, 16.002], [-10.353, 5.274, 14.436], [-11.267, -4.747, 14.436], [-2.132, -0.527, 14.436], [-4.872, 10.548, 14.436], [-7.613, 7.911, 14.436], [-0.304, 5.802, 14.436], [-3.045, 3.164, 14.436], [-5.786, 0.527, 14.436], [-8.526, -2.11, 14.436], [-1.218, 9.494, 14.436], [-3.959, 6.856, 14.436], [-6.699, 4.219, 14.436], [-9.44, 1.582, 14.436], [-1.522, 1.582, 13.719], [-2.436, 5.274, 13.719], [-5.177, 2.637, 13.719], [-7.917, 0.0, 13.719], [-10.658, -2.637, 13.719], [-3.35, 8.966, 13.719], [-6.09, 6.329, 13.719], [-8.831, 3.692, 13.719], [-11.571, 1.055, 13.719], [-4.263, -1.055, 13.719], [-7.004, -3.692, 13.719], [-9.744, 7.384, 13.719], [-0.609, 11.603, 13.719], [0.0, 0.0, 12.956], [-0.914, 3.692, 12.956], [-3.654, 1.055, 12.956], [-6.395, -1.582, 12.956], [-9.135, -4.219, 12.956], [-1.827, 7.384, 12.956], [-4.568, 4.747, 12.956], [-7.308, 2.11, 12.956], [-10.049, -0.527, 12.956], [-2.741, 11.076, 12.956], [-5.481, 8.439, 12.956], [-8.222, 5.802, 12.956], [-10.962, 3.164, 12.956], [-8.831, 3.692, 11.407], [-9.744, 7.384, 11.407], [-0.609, 11.603, 11.407], [-3.35, 8.966, 11.407], [-6.09, 6.329, 11.407], [-10.658, -2.637, 11.407], [-1.522, 1.582, 11.407], [-4.263, -1.055, 11.407], [-7.004, -3.692, 11.407], [-11.571, 1.055, 11.407], [-2.436, 5.274, 11.407], [-5.177, 2.637, 11.407], [-7.917, 0.0, 11.407], [0.0, 0.0, 10.662], [-0.914, 3.692, 10.662], [-3.654, 1.055, 10.662], [-6.395, -1.582, 10.662], [-9.135, -4.219, 10.662], [-1.827, 7.384, 10.662], [-4.568, 4.747, 10.662], [-7.308, 2.11, 10.662], [-10.049, -0.527, 10.662], [-2.741, 11.076, 10.662], [-5.481, 8.439, 10.662], [-8.222, 5.802, 10.662], [-10.962, 3.164, 10.662], [-10.353, 5.274, 9.902], [-11.267, -4.747, 9.902], [-2.132, -0.527, 9.902], [-4.872, 10.548, 9.902], [-7.613, 7.911, 9.902], [-0.304, 5.802, 9.902], [-3.045, 3.164, 9.902], [-5.786, 0.527, 9.902], [-8.526, -2.11, 9.902], [-1.218, 9.494, 9.902], [-3.959, 6.856, 9.902], [-6.699, 4.219, 9.902], [-9.44, 1.582, 9.902], [-7.308, 2.11, 8.352], [-8.222, 5.802, 8.352], [-10.962, 3.164, 8.352], [-1.827, 7.384, 8.352], [-4.568, 4.747, 8.352], [-9.135, -4.219, 8.352], [-11.876, -6.856, 8.352], [-2.741, 11.076, 8.352], [-5.481, 8.439, 8.352], [-10.049, -0.527, 8.352], [-0.914, 3.692, 8.352], [-3.654, 1.055, 8.352], [-6.395, -1.582, 8.352], [-10.353, 5.274, 7.604], [-11.267, -4.747, 7.604], [-2.132, -0.527, 7.604], [-4.872, 10.548, 7.604], [-7.613, 7.911, 7.604], [-0.304, 5.802, 7.604], [-3.045, 3.164, 7.604], [-5.786, 0.527, 7.604], [-8.526, -2.11, 7.604], [-1.218, 9.494, 7.604], [-3.959, 6.856, 7.604], [-6.699, 4.219, 7.604], [-9.44, 1.582, 7.604], [-8.831, 3.692, 7.0], [-9.744, 7.384, 7.0], [-0.609, 11.603, 7.0], [-3.35, 8.966, 7.0], [-6.09, 6.329, 7.0], [-10.658, -2.637, 7.0], [-1.522, 1.582, 7.0], [-4.263, -1.055, 7.0], [-7.004, -3.692, 7.0], [-11.571, 1.055, 7.0], [-2.436, 5.274, 7.0], [-5.177, 2.637, 7.0], [-7.917, 0.0, 7.0]]}, "structure_after_dft": {"cell_A": [[0.0, 13.713, 0.0], [-11.876, -6.856, 0.0], [0.0, 0.0, 29.724]], "symbols": ["Te", "Pt", "Te", "Te", "Pt", "Te", "Te", "Pt", "Te", "Te", "Pt", "Te", "Te", "Pt", "Te", "Te", "Pt", "Te", "Te", "Pt", "Te", "Te", "Pt", "Te", "Te", "Pt", "Te", "Te", "Pt", "Te", "Te", "Pt", "Te", "Te", "Pt", "Te", "Si", "Si", "Si", "Si", "Si", "Si", "Si", "Si", "Si", "Si", "Si", "Si", "Si", "Co", "Co", "Co", "Co", "Co", "Co", "Co", "Co", "Co", "Co", "Co", "Co", "Co", "Si", "Si", "Si", "Si", "Si", "Si", "Si", "Si", "Si", "Si", "Si", "Si", "Si", "Si", "Si", "Si", "Si", "Si", "Si", "Si", "Si", "Si", "Si", "Si", "Si", "Si", "Co", "Co", "Co", "Co", "Co", "Co", "Co", "Co", "Co", "Co", "Co", "Co", "Co", "Si", "Si", "Si", "Si", "Si", "Si", "Si", "Si", "Si", "Si", "Si", "Si", "Si", "Si", "Si", "Si", "Si", "Si", "Si", "Si", "Si", "Si", "Si", "Si", "Si", "Si", "Co", "Co", "Co", "Co", "Co", "Co", "Co", "Co", "Co", "Co", "Co", "Co", "Co", "Si", "Si", "Si", "Si", "Si", "Si", "Si", "Si", "Si", "Si", "Si", "Si", "Si", "Si", "Si", "Si", "Si", "Si", "Si", "Si", "Si", "Si", "Si", "Si", "Si", "Si", "Co", "Co", "Co", "Co", "Co", "Co", "Co", "Co", "Co", "Co", "Co", "Co", "Co", "Si", "Si", "Si", "Si", "Si", "Si", "Si", "Si", "Si", "Si", "Si", "Si", "Si"], "positions_A": [[-14.49, 2.167, 22.457], [-14.514, 4.38, 20.959], [-12.53, 3.156, 19.543], [-10.534, 2.093, 22.523], [-10.561, 4.348, 21.132], [-8.492, 3.245, 19.751], [-12.602, 5.505, 22.463], [-12.516, 7.78, 21.059], [-10.541, 6.573, 19.674], [-14.526, 8.94, 22.503], [-14.52, 11.244, 21.106], [-12.523, 10.103, 19.775], [-8.616, 5.516, 22.59], [-8.561, 7.806, 21.171], [-6.656, 6.633, 19.74], [-10.577, 8.907, 22.55], [-10.544, 11.235, 21.128], [-8.59, 10.072, 19.766], [-12.55, 12.41, 22.538], [-12.545, 14.661, 21.064], [-10.513, 13.51, 19.779], [-4.602, 5.591, 22.563], [-4.627, 7.833, 21.091], [-2.69, 6.691, 19.682], [-6.54, 8.969, 22.539], [-6.57, 11.259, 21.056], [-4.668, 10.123, 19.543], [-8.513, 12.379, 22.528], [-8.537, 14.674, 21.11], [-6.516, 13.577, 19.593], [-4.572, 12.339, 22.447], [-4.569, 14.651, 21.064], [-2.562, 13.519, 19.533], [-6.524, 15.741, 22.552], [-6.59, 18.098, 21.239], [-4.644, 17.033, 19.716], [0.04, -0.001, 17.29], [-0.918, 3.701, 17.233], [-3.683, 1.112, 17.275], [-6.428, -1.577, 17.27], [-9.147, -4.238, 17.254], [-1.822, 7.362, 17.262], [-4.593, 4.747, 17.311], [-7.322, 2.154, 17.32], [-10.046, -0.526, 17.237], [-2.734, 11.07, 17.233], [-5.52, 8.377, 17.294], [-8.207, 5.792, 17.329], [-10.892, 3.168, 17.287], [-3.046, 3.159, 16.709], [-3.983, 6.857, 16.727], [-6.698, 4.23, 16.69], [-9.433, 1.585, 16.696], [-0.315, 5.808, 16.699], [-4.867, 10.557, 16.879], [-7.622, 7.913, 16.7], [-10.34, 5.251, 16.711], [-1.238, 9.5, 16.835], [-5.784, 0.55, 16.771], [-8.513, -2.103, 16.717], [-11.268, -4.766, 16.708], [-2.128, -0.545, 16.876], [-1.531, 1.568, 15.999], [-2.465, 5.279, 15.995], [-5.196, 2.661, 15.975], [-7.903, 0.022, 15.989], [-10.655, -2.644, 16.009], [-3.366, 8.952, 15.997], [-6.109, 6.318, 15.968], [-8.805, 3.698, 15.968], [-11.566, 1.075, 16.0], [-4.274, -1.036, 16.004], [-6.998, -3.707, 15.996], [-9.737, 7.354, 15.984], [-0.586, 11.601, 15.994], [-10.353, 5.274, 14.442], [-11.267, -4.747, 14.442], [-2.132, -0.527, 14.442], [-4.872, 10.548, 14.442], [-7.613, 7.911, 14.442], [-0.304, 5.802, 14.442], [-3.045, 3.164, 14.442], [-5.786, 0.527, 14.442], [-8.526, -2.11, 14.442], [-1.218, 9.494, 14.442], [-3.959, 6.856, 14.442], [-6.699, 4.219, 14.442], [-9.44, 1.582, 14.442], [-1.522, 1.582, 13.72], [-2.436, 5.274, 13.72], [-5.177, 2.637, 13.72], [-7.917, 0.0, 13.72], [-10.658, -2.637, 13.72], [-3.35, 8.966, 13.72], [-6.09, 6.329, 13.72], [-8.831, 3.692, 13.72], [-11.571, 1.055, 13.72], [-4.263, -1.055, 13.72], [-7.004, -3.692, 13.72], [-9.744, 7.384, 13.72], [-0.609, 11.603, 13.72], [0.0, 0.0, 12.986], [-0.914, 3.692, 12.986], [-3.654, 1.055, 12.986], [-6.395, -1.582, 12.986], [-9.135, -4.219, 12.986], [-1.827, 7.384, 12.986], [-4.568, 4.747, 12.986], [-7.308, 2.11, 12.986], [-10.049, -0.527, 12.986], [-2.741, 11.076, 12.986], [-5.481, 8.439, 12.986], [-8.222, 5.802, 12.986], [-10.962, 3.164, 12.986], [-8.831, 3.692, 11.411], [-9.744, 7.384, 11.411], [-0.609, 11.603, 11.411], [-3.35, 8.966, 11.411], [-6.09, 6.329, 11.411], [-10.658, -2.637, 11.411], [-1.522, 1.582, 11.411], [-4.263, -1.055, 11.411], [-7.004, -3.692, 11.411], [-11.571, 1.055, 11.411], [-2.436, 5.274, 11.411], [-5.177, 2.637, 11.411], [-7.917, 0.0, 11.411], [0.0, 0.0, 10.694], [-0.914, 3.692, 10.694], [-3.654, 1.055, 10.694], [-6.395, -1.582, 10.694], [-9.135, -4.219, 10.694], [-1.827, 7.384, 10.694], [-4.568, 4.747, 10.694], [-7.308, 2.11, 10.694], [-10.049, -0.527, 10.694], [-2.741, 11.076, 10.694], [-5.481, 8.439, 10.694], [-8.222, 5.802, 10.694], [-10.962, 3.164, 10.694], [-10.353, 5.274, 9.946], [-11.267, -4.747, 9.946], [-2.132, -0.527, 9.946], [-4.872, 10.548, 9.946], [-7.613, 7.911, 9.946], [-0.304, 5.802, 9.946], [-3.045, 3.164, 9.946], [-5.786, 0.527, 9.946], [-8.526, -2.11, 9.946], [-1.218, 9.494, 9.946], [-3.959, 6.856, 9.946], [-6.699, 4.219, 9.946], [-9.44, 1.582, 9.946], [-7.308, 2.11, 8.397], [-8.222, 5.802, 8.397], [-10.962, 3.164, 8.397], [-1.827, 7.384, 8.397], [-4.568, 4.747, 8.397], [-9.135, -4.219, 8.397], [-11.876, -6.856, 8.397], [-2.741, 11.076, 8.397], [-5.481, 8.439, 8.397], [-10.049, -0.527, 8.397], [-0.914, 3.692, 8.397], [-3.654, 1.055, 8.397], [-6.395, -1.582, 8.397], [-10.353, 5.274, 7.669], [-11.267, -4.747, 7.669], [-2.132, -0.527, 7.669], [-4.872, 10.548, 7.669], [-7.613, 7.911, 7.669], [-0.304, 5.802, 7.669], [-3.045, 3.164, 7.669], [-5.786, 0.527, 7.669], [-8.526, -2.11, 7.669], [-1.218, 9.494, 7.669], [-3.959, 6.856, 7.669], [-6.699, 4.219, 7.669], [-9.44, 1.582, 7.669], [-8.831, 3.692, 7.046], [-9.744, 7.384, 7.046], [-0.609, 11.603, 7.046], [-3.35, 8.966, 7.046], [-6.09, 6.329, 7.046], [-10.658, -2.637, 7.046], [-1.522, 1.582, 7.046], [-4.263, -1.055, 7.046], [-7.004, -3.692, 7.046], [-11.571, 1.055, 7.046], [-2.436, 5.274, 7.046], [-5.177, 2.637, 7.046], [-7.917, 0.0, 7.046]]}}], "notes_on_the_results": {"known_limit": "For monolayer PtTe₂ on CoSi₂(111), the barriers depend on where in the sheet its HSE06 edges are lined up. If r²SCAN+rVV10's potential is read at the face that is away from the contact, in place of the innermost atoms, the electron barrier is about 0.25 eV lower, and the hole barrier as much higher, which is 38% of the sheet's gap. Which reading is the better is untested here, so that is an uncertainty, and not a correction. Both come from the same runs of our DFT code, and differ because the contact doesn't shift the potential evenly through the sheet.", "notes": ["a negative hole barrier means that there is none, and its size is overstated, by up to 0.33 eV, since in the slab's own method, which has no spin–orbit coupling, that band begins to fill so much later", "some of the sheet's atoms lie about a bond's length from the contact's, so mixed states may lie in its gap"]}, "run_times": ["starting structure from the learned potential PET-MAD, 2 runs (153 to 192 atoms): 96 to 136 s each on 16 vCPUs (AMD EPYC).", "r²SCAN+rVV10 relaxation in our DFT code, 2 runs (153 to 192 atoms): 622 to 803 s each on 60 vCPUs (AMD EPYC).", "r²SCAN+rVV10 single point in our DFT code, 2 runs (153 to 192 atoms): 248 to 389 s each on 60 vCPUs (AMD EPYC, Intel Xeon).", "r²SCAN+rVV10 single points on the whole and its two parts in our DFT code (153 atoms): 410 s on 60 vCPUs (Intel Xeon).", "r²SCAN+rVV10 single points on the whole and its two parts in our DFT code (192 atoms): 322 s on 60 vCPUs (Intel Xeon)."]}